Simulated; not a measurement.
{"formula": "EuCrF6", "space_group": "Fm-3m", "property": "electric field gradients and quadrupole couplings", "method": {"name": "r²SCAN+U (U = 1 eV on Cr)", "program": "dft", "known_error": "In our tests on 74 crystals, none a known magnet or with a U, 83 quadrupole couplings lay typically 10% from the measured ones, but small ones can be far off, and in four salts with nearly degenerate d orbitals Fe's Mössbauer splittings were mostly 1.6 to 3 times too large."}, "notes": ["The gradients are for atoms at rest. Vzz is the tensor's principal value of largest size. A coupling is the size of eQVzz/h, for the isotope's tabulated quadrupole moment Q (Stone, IAEA, INDC(NDS)-0833, 2021).", "Spin–orbit coupling is left out, which can move the gradients at and beside Eu. In our tests it moved some heavy elements' by next to nothing, and Bi's in Bi₂Se₃ by over half.", "The gradients are those of the magnetic state, whose order, uneven filling of the orbitals or slight distortion can give a site a gradient or an asymmetry that the structure's symmetry forbids. Where it makes a site's atoms differ, the largest is given. An NQR line leaves out the hyperfine field of that order, which would split it.", "The remaining notes are on the crystal's structure and ground state.", "r²SCAN puts Eu's filled 4f levels too high, which narrows the gap of a compound of divalent Eu or closes it, and its volume can be 5% too small. It also binds trivalent Eu too weakly, by about 0.6 eV for each Eu atom beyond its usual error, in our test against measurement.", "Beside the open 4f shell of trivalent Ce, Eu or Yb, the gap in r²SCAN+U usually opens at the 4f levels, and was 4 to 8 times too narrow in our tests on five oxides.", "r²SCAN+U can choose the wrong magnetic order, or give one to a crystal that really has none."], "caution": "The crystal's structure or ground state is in some doubt; see the notes after the results.", "values": {"sites": {"Eu": {"Vzz_1e21_V_per_m2": null}, "Cr": {"Vzz_1e21_V_per_m2": 0.62, "asymmetry": 0.0, "isotope": "53Cr", "quadrupole_coupling_size_MHz": 2.24, "highest_NQR_line_MHz": 1.12}, "F": {"Vzz_1e21_V_per_m2": 9.61, "asymmetry": 0.05, "Vzz_axis": "along ⟨100⟩ (towards a neighbouring Cr)"}}}, "structure": {"cell": {"a": 8.274}, "sites": [["Eu", "4a", 0, 0, 0], ["Cr", "4b", 0.5, 0.5, 0.5], ["F", "24e", 0.27, 0, 0]], "relaxed_in": "r²SCAN+U (U = 1 eV on Cr)", "starting_structure": "a calculated one, made by putting other elements into a structure from the Materials Project or the Crystallography Open Database and relaxing it with the learned potential PET-OMat"}, "ground_state": {"method": "r²SCAN+U", "program": "dft", "energy_above_hull_meV_per_atom": 59, "magnetic_order": "ferromagnetic", "kind_of_order_is_decided_in_this_method": false}, "notes_on_the_results": {"notes": ["In 10²¹ V/m², Vzz comes out as −0.4 (asymmetry 0.00) at Eu. That isn't given as a value, since the f shell isn't half full, and this calculation can't be relied on for which of its orbitals are filled.", "Among the atoms of F, Vzz lies along 3 different directions.", "By Löwdin's projections, F's p orbital along the axis of Vzz holds 1.78 electrons, and the two across it 1.91 each on average. These counts move charge from anions to cations, so they compare only between sites with like neighbours, and to about 0.03 electron. In our tests an imbalance of under 0.2 electron followed the gradient poorly.", "The remaining notes are on the crystal's structure and ground state.", "Another structure of this formula, one built by analogy in space group R-3, lies 10 meV per atom below the crystal.", "Its Eu has a moment of about 6 μB, which marks it as trivalent, or nearly so. The real trivalent ion has no moment in its ground state, since its orbital moment, which is left out here, cancels its spin. r²SCAN+U also puts its one empty majority-spin 4f level at or just above the Fermi level, which closes any real gap or makes it far too narrow.", "The magnetic order is undecided, since the lowest states are too close to rank with confidence.", "A distortion to a lower symmetry strains the crystal by up to 0.9%, which is averaged out in the structure that is given.", "The electrons with a U may settle in several states, and this is the lowest that a search found in this cell."]}, "run_times": {"this_property": ["r²SCAN+U single point with electric field gradients (8 atoms, 7×7×7 k-mesh, spin-polarised): 55 s on 4 vCPUs (Intel Xeon).", "r²SCAN+U single point (8 atoms, 7×7×7 k-mesh, spin-polarised): 57 s on 4 vCPUs (Intel Xeon).", "Together these used 7.5 vCPU-minutes."]}}